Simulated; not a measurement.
{"formula": "MgSe", "space_group": "F-43m", "property": "lattice thermal conductivity", "of": {"temperature_K": 600}, "method": {"name": "the phonons' Boltzmann equation with three-phonon, four-phonon and isotope scattering, and wave-like tunnelling between branches, on forces from r²SCAN+rVV10", "program": "The DFT code, phono3py 4.13 and FourPhonon 1.3, with our own scripts for the force constants", "known_error": "In our tests near 300 K, some in PBEsol, crystals that were too anharmonic for this method or had imaginary modes came out at 0.3 to 4 times the measured value."}, "notes": ["Wavevectors q are in the reciprocal axes of the conventional cell.", "The remaining notes are on the crystal's structure and ground state.", "The gap in r²SCAN+rVV10 is typically 20 to 30% too narrow, by our tests."], "caution": "Some of these results are doubtful; see the notes after them.", "values": {"conductivity_W_per_m_K": null}, "structure": {"cell": {"a": 5.928}, "sites": [["Mg", "4a", 0, 0, 0], ["Se", "4c", 0.25, 0.25, 0.25]], "relaxed_in": "r²SCAN+rVV10", "starting_structure": "a calculated one from the Open Quantum Materials Database"}, "ground_state": {"method": "r²SCAN+rVV10", "program": "dft", "energy_above_hull_meV_per_atom": 24, "magnetic_order": "none"}, "notes_on_the_results": {"notes": ["The conductivity isn't settled, since in displacements as large as thermal motion's at 600 K the cubic forces are 30.6% of the harmonic ones, and we trust force constants of the lattice at rest only up to 30%. Its phonons' widths are on average 2.1% of their frequencies. The fitted force constants give no imaginary phonon.", "The solution itself came to 10.9 W/(m K), as a mean over directions. That and the figures below may be far off, and count as no values. In our tests, crystals that were too anharmonic mostly came out at 0.4 to 0.9 times their measured conductivities, but CuI at 4 times. The force constants were fitted to the forces in 76 randomly displaced supercells, with Born charges found by perturbation theory with r²SCAN.", "The heat capacity is 1.56 MJ/(m³ K). In displacements as large as classical thermal motion's, the cubic forces are 31% of the harmonic ones. The strongest bonds set that figure, which says little of a loosely held atom. Over all the modes, most of which carry little heat, the phonons' widths are on average 2.1% of their frequencies, and would be 0.8% without four-phonon scattering. Four-phonon collisions make 29% of the scattering of those that carry the heat.", "Half of the heat is carried by phonons below 62 cm⁻¹, and nine tenths below 105, in a spectrum that reaches 344 and whose widest gap runs from 172 to 269. Half is carried by free paths of over 37 nm, in modes that hold 3.5% of the heat capacity. Half is carried by phonons that are faster than 2.6 km/s, and half by those that live longer than 13 ps. These medians follow whichever modes still carry the heat, so more scattering can raise them.", "By frequency, in steps of 20 cm⁻¹ from zero, the shares of the heat are 7, 20, 20, 22, 18, 6 and 4%, with 3% above 140. By branch, counted from the lowest at each wavevector, they are 26, 40, 32, 0, 0 and 1%.", "These are the 8 modes with the largest shares of the heat on this mesh of 9,261 wavevectors, each with its number of equivalent wavevectors, its frequency, speed and lifetime, and their joint share: branch 3 at q = (1/21, 1/21, 1/21), ×8, 25 cm⁻¹, 5.2 km/s, 100 ps, 3.1%; branch 3 at q = (1/7, 1/21, 1/21), ×24, 42 cm⁻¹, 4.8 km/s, 53 ps, 3.1%; branch 3 at q = (2/21, 2/21, 0), ×12, 36 cm⁻¹, 4.7 km/s, 89 ps, 2.6%; branch 3 at q = (2/21, 0, 0), ×6, 23 cm⁻¹, 4.3 km/s, 140 ps, 2.2%; branch 2 at q = (2/21, 0, 0), ×6, 14 cm⁻¹, 2.7 km/s, 360 ps, 2.1%; branch 1 at q = (2/21, 0, 0), ×6, 14 cm⁻¹, 2.7 km/s, 360 ps, 2.1%; branch 2 at q = (1/7, 1/21, 1/21), ×24, 22 cm⁻¹, 2.5 km/s, 110 ps, 1.7%; branch 3 at q = (5/21, 1/7, 1/21), ×48, 73 cm⁻¹, 4.3 km/s, 15 ps, 1.2%. The modes nearest Γ also stand for the longer waves that the mesh misses, so their shares, and those of the lowest frequencies, depend on the mesh. The four-phonon rates are sampled at random, so the lifetime and share of a mode that is scattered mostly that way can be far off.", "It would be 49% higher without four-phonon scattering, 4% higher with one isotope of each element, and 3% lower by relaxation times, which treat every collision as resisting the flow. Tunnelling between modes gives 1% of it, or 0.13 W/(m K), which is left out of the shares of the heat above. Tunnelling isn't calculated again for any figure in grains, with one isotope or without four-phonon scattering. Our own correction for the longest sound waves, which phono3py's mesh samples poorly, gives 6% of the conductivity. In grains of 100 nm, whose walls scatter every phonon, it is 6.87 W/(m K), or 63% as much.", "A separate calculation of its harmonic spectrum, by frozen waves, found no imaginary mode at its own wavevectors.", "The remaining notes are on the crystal's structure and ground state.", "The crystal lies 24 meV per atom above another structure of this formula, a measured one (COD 9008673) in space group Fm-3m."]}, "run_times": {"this_property": ["Drawing of randomly displaced supercells: 1 s on 4 vCPUs (Intel Xeon).", "r²SCAN+rVV10 single point, 36 runs: from 6 s (30 atoms, 2×2×2 k-mesh) to 24 s (30 atoms, 3×3×3 k-mesh) on 16 vCPUs (AMD EPYC), summing to 6.5 min.", "r²SCAN+rVV10 single point, 44 runs: from 7 s (16 atoms, 12 k-points) to 22 s (28 atoms, 2×2×2 k-mesh) on 4 vCPUs (AMD EPYC), summing to 12 min.", "r²SCAN DFPT permittivity and Born charges with their ground state (2 atoms, 6×6×6 k-mesh, 6×6×6 k-mesh for the density and further k-points of its own for the field's response): 4 s on 4 vCPUs (AMD EPYC).", "phono3py and FourPhonon, phonon Boltzmann transport with three-phonon scattering and randomly sampled four-phonon processes, after a fit of force constants to given forces (2 atoms, 9,261 three-phonon q-points): 79 s on 16 vCPUs (AMD EPYC).", "Together these used 2.9 vCPU-hours."]}}